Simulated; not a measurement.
{"formula": "AlTi4N3", "space_group": "P6_3/mmc", "property": "surface energy and work function", "of": {"face": "(1 0 -1 0)", "termination": "AlTi2N2, with Ti4N2 at 0.86 Å beneath it as cut"}, "method": {"name": "r²SCAN on a slab", "program": "dft", "known_error": "In our r²SCAN tests, work functions were 0.2 eV too low on average and up to 0.7 (37 faces of 16 crystals), and five elements' mean surface energies within 21% of measurement; compounds' are untested."}, "notes": ["The surface stress is rough: in our test on one face of a metal, it went from 0.8 to 1.9 N/m with the mesh and the thickness.", "The cut breaks 34.4 Ti–Ti (2.91 to 3.05 Å), 22.9 Ti–N (2.07 to 2.13 Å), 5.7 Al–Al (2.98 Å) and 5.7 Al–Ti (2.82 Å) bonds per nm², for the two new faces together.", "The slab is bare and stoichiometric. A learned potential (PET-OMat) chose its cut and starting positions, from which r²SCAN relaxed it. A reconstruction may have been missed, and no other thickness was tried."], "caution": "The crystal's structure or ground state is in some doubt; see the notes after the results.", "structure": {"cell": {"a": 2.98, "c": 23.405}, "sites": [["Al", "2c", "1/3", "2/3", 0.25], ["Ti", "4e", 0, 0, 0.1544], ["Ti", "4f", "1/3", "2/3", 0.0539], ["N", "2a", 0, 0, 0], ["N", "4f", "1/3", "2/3", 0.6052]], "relaxed_in": "r²SCAN", "starting_structure": "a measured one from the Crystallography Open Database", "slab": {"atoms": 64, "thickness_A": 10.3, "surface_cell": {"a": 2.98, "b": 23.41, "gamma": 90.0}}}, "values": {"surface_energy_J_per_m2": 2.66, "work_function_eV": 4.14, "tensile_surface_stress_averaged_over_directions_N_per_m": 0.4, "outer_atoms_move_out_from_slab_middle_A": {"Al": -0.17, "Ti": -0.15, "N": -0.19}}, "ground_state": {"method": "r²SCAN", "program": "dft", "energy_above_hull_meV_per_atom": 0, "magnetic_order": "none"}, "notes_on_the_results": {"notes": ["Another cut of this face gives 2.85 J/m².", "The remaining notes are on the crystal's structure and ground state.", "The ground state's bands, in r²SCAN, touch or overlap only slightly, and that functional can close a real gap."]}, "run_times": {"this_property": ["The learned potential PET-OMat, first guess at the structure, which DFT may not use (16 atoms): 11 s on 4 vCPUs (AMD EPYC).", "The learned potential PET-OMat, screening and relaxations of candidate slabs, 5 runs: from 31 s (at most 112 atoms, 1 face) to 2.1 min (at most 112 atoms, 11 faces) on 16 vCPUs, summing to 5.9 min.", "r²SCAN relaxation in a fixed cell, 5 runs (cell with vacuum): from 18 s (16 atoms, 169 k-points, 5 steps) to 19 min (64 atoms, 26 k-points, 9 steps) on 16 vCPUs (AMD EPYC), summing to 49 min.", "r²SCAN single point, 8 runs: from 8 s (16 atoms, 361 k-points, cell with vacuum) to 15 min (64 atoms, 57 k-points, cell with vacuum) on 16 vCPUs, summing to 25 min.", "Together these used 21 vCPU-hours.", "These runs were for 5 cuts of its faces together."]}}